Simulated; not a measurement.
{"formula": "NbVPd6", "space_group": "P4/mmm", "property": "Bader charges", "method": {"name": "r²SCAN, with Bader's analysis of the density", "program": "our DFT code", "known_error": "In our tests on over 100 crystals, our DFT code's and VASP's mean charges of an element differed by 0.01 e in the median, and by about 0.3 e at most, in perchlorates, where our DFT code's match a calculation with all the electrons."}, "notes": ["A Bader charge is not an oxidation state: in a salt it's usually smaller, and in an alloy it also counts how the atoms share the space.", "Our own script averages the atoms' charges, and gives any maximum of the density on a bond between two like atoms of a non-metal or metalloid to those atoms.", "Electrons between the atoms, as in an electride, count as an atom's unless the density has a maximum there.", "The remaining notes are on the crystal's structure and ground state.", "r²SCAN can give a metal moments that are too large, or that the real one lacks, and can choose the wrong order."], "structure": {"cell": {"a": 5.572, "c": 3.886}, "sites": [["Nb", "1a", 0, 0, 0], ["V", "1c", 0.5, 0.5, 0], ["Pd", "2f", 0, 0.5, 0], ["Pd", "4k", 0.2475, 0.2475, 0.5]], "relaxed_in": "r²SCAN", "starting_structure": "a calculated one from the Alexandria database"}, "values": {"mean_charges_e": {"Nb": 1.52, "V": 1.2, "Pd": -0.45}, "mean_basin_volumes_Å3": {"Nb": 12.7, "V": 10.7, "Pd": 16.2}}, "ground_state": {"method": "r²SCAN", "program": "our DFT code", "energy_above_hull_meV_per_atom": 9, "magnetic_order": "antiferromagnetic"}, "run_times": {"this_property": ["Our DFT code, r²SCAN single point with Bader charges (32 atoms, 256 k-points, spin-polarised): 2.2 min on 16 vCPUs (AMD EPYC)."]}}